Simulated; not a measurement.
{"formula": "Cu4O3", "space_group": "I4_1/amd", "property": "the band gap in LAK, TASK, mTASK or HLE17, semilocal stand-ins for a hybrid", "method": {"name": "a meta-GGA made for gaps, starting from the crystal as relaxed in r²SCAN", "program": "VASP 6.6.1", "settings": {"functional": "LAK"}, "run_in": "LAK", "in_general": "Each meta-GGA is self-consistent on the ground state's structure and magnetic order, without spin–orbit coupling. Against measured gaps, our mean signed errors for s–p semiconductors and for insulators over 4.5 eV were: TASK +0.1 and −0.5 eV, mTASK +0.4 and +0.5, LAK −0.2 and −2.4, HLE17 −0.3 and −1.7, and r²SCAN −0.6 and −2.5. All were low for oxides with empty d shells, and TASK averaged −0.7 in oxides and fluorides. VASP gives the levels, and our own scripts find the band edges. Any check in GPAW calls Libxc through a wrapper of our own for LAK and HLE17, and makes some of its PAW files afresh."}, "structure": {"origin_choice": 2, "cell": {"a": 5.799, "c": 9.846}, "sites": [["Cu", "8c", 0, 0, 0], ["Cu", "8d", 0, 0, 0.5], ["O", "4a", 0, 0.75, 0.125], ["O", "8e", 0, 0.25, 0.1366]], "relaxed_in": "r²SCAN", "starting_structure": "a measured one from the Crystallography Open Database"}, "values": {"band_gap_in_LAK_in_eV": 0.9, "excess_of_the_least_direct_gap_over_the_band_gap_in_LAK_in_eV": 0.05}, "notes_on_the_results": {"notes": ["Band gap in LAK, by VASP, on the structure and in the magnetic order that r²SCAN gave: 0.90 eV, indirect. The least direct gap is 0.95 eV. That is in the zone of the magnetic cell, which is twice as large as the crystal's primitive cell and folds its bands.", "Band gap in r²SCAN itself, by our DFT code in the ground state: 0.60 eV, indirect.", "Moments within atomic spheres in LAK: Cu 0.01 to 0.63 μB (r²SCAN has 0.02 to 0.57)."]}, "run_times": {"this_calculation": ["VASP, LAK ground state and band-edge search, including its r²SCAN start (28 atoms, 60 k-points, spin-polarised): 72 min on 16 vCPUs (Intel Xeon)."]}}